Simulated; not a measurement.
{"formula": "MgRhPdCu", "space_group": "F-43m", "property": "relaxed structure and formation energy", "method": {"name": "r²SCAN", "program": "dft", "known_error": "On alloys and other crystals with few anions or none in our tests, it missed measured formation enthalpies by 0.05 eV per atom and volumes by 1.5% on average. Its competing phases and elements may have used any of our builds. Put on one zero, their energies agreed within 0.13 meV per atom in nine of ten, but about one magnetic run in fifty ended in another state."}, "notes": ["A learned potential took the relaxation's first steps, and DFT finished it. No distortion of lower symmetry was looked for, except any that an order of spins or orbitals brings, so the crystal may be unstable against one.", "The hull is built from a list of measured and predicted phases of these elements, in the same method. Most of those were relaxed by a learned potential and then loosely by DFT, which in a few left the potential's cell as it was.", "In our tests the cohesive energies of 22 transition metals missed by 0.4 eV per atom on average, and a compound carries its elements' errors in proportion.", "The states at the Fermi level are averaged over about 0.1 eV.", "The formation energy is relative to hcp Mg, fcc Rh, fcc Pd (ferromagnetic in r²SCAN, unlike the real metal; the moments lower that metal by about 10 meV per Pd atom) and fcc Cu.", "Our list of phases has no other structure of this formula, so none was compared."], "values": {"formation_energy_eV_per_atom": -0.285, "energy_above_hull_meV_per_atom": 91, "cohesive_energy_eV_per_atom": 4.07, "band_gap_eV": 0.0, "states_at_fermi_level_per_eV_per_atom": 0.8, "unenhanced_sommerfeld_coefficient_mJ_per_K2_per_mol_of_atoms": 1.89, "density_g_per_cm3": 8.86, "volume_Å3_per_atom": 13.92, "magnetic_order": "none", "dimensions_of_bonding": 3, "is_polar": false, "nearest_neighbours_Å": {"Mg–Pd": 2.62, "Mg–Rh": 2.62, "Rh–Cu": 2.62}, "neighbours": {"Mg": "4 Rh at 2.62 Å, 4 Pd at 2.62 Å and 6 Cu at 3.03 Å", "Rh": "4 Cu at 2.62 Å, 4 Mg at 2.62 Å and 6 Pd at 3.03 Å", "Pd": "4 Mg at 2.62 Å, 4 Cu at 2.62 Å and 6 Rh at 3.03 Å", "Cu": "4 Rh at 2.62 Å, 4 Pd at 2.62 Å and 6 Mg at 3.03 Å"}, "lowest_mixture_of_other_formulas": [{"formula": "MgPd2Cu", "space_group": "Fm-3m", "share_of_atoms": 0.308, "formation_energy_eV_per_atom": -0.477, "structure_is_by_analogy": true}, {"formula": "Mg3RhPd2", "space_group": "Cmmm", "share_of_atoms": 0.288, "formation_energy_eV_per_atom": -0.676, "structure_is_by_analogy": true}, {"formula": "MgRh7", "space_group": "Fm-3m", "share_of_atoms": 0.231, "formation_energy_eV_per_atom": -0.15, "structure_is_from": "Alexandria"}, {"formula": "Cu", "share_of_atoms": 0.173}], "energy_above_that_mixture_meV_per_atom": 91}, "structure": {"cell": {"a": 6.062}, "sites": [["Mg", "4a", 0, 0, 0], ["Rh", "4c", 0.25, 0.25, 0.25], ["Pd", "4d", 0.75, 0.75, 0.75], ["Cu", "4b", 0.5, 0.5, 0.5]], "relaxed_in": "r²SCAN", "before_relaxation": {"source": "a calculated one from the Alexandria database", "space_group": "F-43m", "cell": {"a": 6.138}, "sites": [["Mg", "4a", 0, 0, 0], ["Rh", "4c", 0.25, 0.25, 0.25], ["Pd", "4d", 0.75, 0.75, 0.75], ["Cu", "4b", 0.5, 0.5, 0.5]]}}, "notes_on_the_results": {"notes": ["No lower state came from starting with parallel or opposed spins."]}, "run_times": {"relaxation_and_ground_state": ["The learned potential PET-MAD, first guess at the structure, which DFT may not use (4 atoms): 16 s on 4 vCPUs (AMD EPYC).", "r²SCAN single point, 7 runs: from 6 s (4 atoms, 8×8×8 k-mesh, spin-polarised, light settings) to 21 s (8 atoms, 256 k-points, spin-polarised, light settings) on 4 vCPUs (Intel Xeon), summing to 72 s.", "r²SCAN relaxation, 2 runs (4 atoms, 4 steps): 9 s (9×9×9 k-mesh) and 30 s (16×16×16 k-mesh) on 4 vCPUs (Intel Xeon).", "r²SCAN single point with band energies (4 atoms, 9×9×9 k-mesh, bands at 132 k-points): 11 s on 4 vCPUs (Intel Xeon).", "Together these used 9.2 vCPU-minutes."]}}